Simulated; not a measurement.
{"property": "capture of carriers at a defect's level", "host": "monoclinic HfO₂", "formula": "HfO2", "space_group": "P2_1/c", "defect": "Al on a site of Hf next to Lu on a site of Hf", "symbol": "Al_Hf–Lu_Hf", "level": "(+1/0)", "method": "Every value is calculated by DFT, and not measured, in our plane-wave PAW DFT code. Each is under its method's name: the screened hybrid HSE06; DD-r²SCAN, which is r²SCAN with a share of 1/ε∞ = 0.22 of unscreened exact exchange; the middle-range hybrid HISS; or plain r²SCAN, whose gap is too narrow. The cell has 144 sites, on r²SCAN's lattice, with one mean-value k-point and smooth cutoffs centred on 510 eV (HSE06 and HISS) and 540 eV (DD-r²SCAN and r²SCAN). Each charge's start came from a search of many sites, shapes and spins in r²SCAN and HSE06, on an earlier build. HSE06 relaxed those starts. To find two states that a downhill path joins, one charge's structure is then given the other charge and relaxed. Each method relaxed both states at those spins, and followed each along the line through the minima, with closed shells kept unpolarised. Lower electronic states were searched for at both minima's structures, and not at the other points. The points take a looser SCF tolerance than the default, which moved a test's energy by under 0.2 meV. Where the carrier leaves its orbital on the defect, the difference of the two curves is extended as a straight line. Levels have Kumagai and Oba's correction (Phys. Rev. B 89, 195205), and count from that method's own band edges. The ions beyond the cell are added, as a second vibration that a point charge displaces, to the relaxation energies, Huang–Rhys factors, light, barriers and cross-sections. Cross-sections follow Alkauskas, Yan and Van de Walle (Phys. Rev. B 90, 075202), on each method's anharmonic curves. All take HSE06's electron–phonon coupling with the bands within 26 meV of the edge, uncorrected for the cell's charge, and a point charge's Sommerfeld factor at HSE06's harmonic mean mass. That analysis is by our own code. There is no spin–orbit coupling, dispersion term, vibrational entropy or narrowing of the gap by vibrations.", "lab_check": {"result": "This kind missed most of the marks that were set before it was compared with measurements. Only its levels passed. The figures are HSE06's, mostly for Si, Ge and GaN, and no gate oxide or silicon nitride was checked.", "levels": "Passed in HSE06 and DD-r²SCAN, and missed in the other two. 55 of 57 were found, and missed by 0.13 eV on average (10% of the gap), and by up to 0.67. DD-r²SCAN's missed by 0.13, HISS's by 0.18 and r²SCAN's by 0.28. Differences within a host missed by 0.14 eV, which is 90% of their mean size, though those over 0.2 eV had the right sign in 93% of pairs. The only three in oxides (Ga₂O₃ and ZnO) were all about 0.4 eV too shallow (34 to 71% of their depth). HSE06's gaps of GaN and AlN are 8% too narrow, and the other hybrids' 5 to 16% too wide. Oxides' gaps may be further off.", "relaxation_energies": "Missed. 20 were too large by 0.17 eV on average (53% of the measured mean), as an offset and not a factor, and the other hybrids' were larger still. In GaN about 0.07 eV of that comes from how the measured ones are defined. Changes within a host were good to 28%, and those over 0.1 eV had the right sign in 96% of pairs. Ten phonon energies were 37% too low, largely as they leave out the ions beyond the cell.", "light": "Missed. All 16 energies were too low, by 0.45 eV on average (17%; DD-r²SCAN's missed by 12% and HISS's by 11%) and by up to 1.3 in ZnO, though changes over 0.2 eV within a host all had the right sign. Ten widths in GaN were within 11% on average, but their order was unreliable.", "cross_sections": "Missed badly. 30 of 44 got a value. The 16 that release under three times their relaxation energy were off by a median factor of 10, and by up to 10⁵. The other 14 were off by a median factor of about 6,000, and by up to 10¹⁰ or more, nearly all too low, as were all 7 at attractive centres.", "barriers": "Missed. The cross-sections' own had a value for only 11, which missed by 0.02 eV on average, or as much as their size. Of the 16 classical barriers on the curves, 8 were under 0.1 eV, and the rest were 0.12 to 2.3 eV. So a high barrier or a small cross-section here doesn't show that the real capture is slow."}, "known_error": "A random sample, of 69 levels of 25 defects, was repeated in HSE06 in a cell about twice as large, at one k-point. In gaps over 2 eV the levels moved by 0.3% of the gap on average, the relaxation energies by 1.5% of their mean and the barriers by 5% of theirs. In narrower gaps those were 1.3%, 7% and 27%, the last mostly in a few cases. Cross-sections typically moved under twofold, but at worst by over 10⁵ (in Ge). By the later, fuller set of those repeats, about one in nine distances between the minima, and one in seven Huang–Rhys factors, moved by 10% or more. Searching 26 crossings in all coordinates changed their barriers by about 20% of their mean, and lowered 5 by over 0.1 eV. In a small cell, VASP's HSE06 repeated 172 sums of the two relaxation energies to 0.3% of their mean in the wider gaps, and to 0.5% in the narrower. In one more it ended in another electronic state, and was 55% higher. A barrier that rests on an extended curve is rough. Searching 61 defects again, with three times the random moves, found a lower state at 7 of their 183 stable charges (4%).", "definitions": "Q is the mass-weighted distance along the straight line from the higher charge's minimum (x = 0) to the lower's (x = 1). A charge's relaxation energy is its energy at the other's structure above its own minimum. Its phonon energy is from the cell's curvature along Q about that minimum, and its Huang–Rhys factor counts the phonons in its relaxation. A barrier on the curves is the least classical energy at which the two states meet, with the carrier at its band's edge. Tunnelling or a crossing off the line can make a real activation energy far lower, and a repulsive centre's field adds to it. Marcus's is (released − λ)²/4λ, for the mean relaxation energy λ, where the two are within twofold. A capture is inverted if it releases more than the final charge's relaxation energy. Light's energies are vertical ones, between the level and that band's edge. They're given where they lie in the gap and both charges keep the carrier on the defect, and don't show that it glows. A width is at half height, for a Gaussian. It takes one vibration along the line for all those in the cell, and so is narrower than they would give wherever soft and stiff ones both take part. A cross-section is for direct capture by many phonons alone, into one final structure, and is the coefficient over √(3kT/m), with the density-of-states mass. It leaves out capture through excited or hydrogen-like states, other vibrations, Auger capture and light, so a real one can be far larger. The carrier is taken to be in its band, though many oxides trap holes by themselves. A host's atom between the sites, with an empty site beside it, has sometimes just swung aside by about 1 Å, with its bonds whole. A small v is a vacancy.", "notes_with_values_in_HSE06_unless_they_name_another_method": ["In this host HSE06 traps a hole with no defect, about 0.11 eV from its band's edge. So a defect binds one only by as much as its level is deeper than that.", "Some of these results are doubtful; see the notes after them."], "band_gap_eV": {"HSE06": 5.72, "DD-r²SCAN": 6.58, "HISS": 6.58, "r²SCAN": 4.59}, "level_above_valence_band_eV": {"HSE06": 0.96, "DD-r²SCAN": 1.35, "HISS": 1.38, "r²SCAN": 0.31}, "distance_between_the_minima_u½Å": {"HSE06": 2.81, "DD-r²SCAN": 2.82, "HISS": 2.88, "r²SCAN": 2.39}, "longest_move_of_an_atom_Å": {"HSE06": 0.13, "DD-r²SCAN": 0.13, "HISS": 0.13, "r²SCAN": 0.13}, "part_of_each_relaxation_energy_from_ions_beyond_the_cell_eV": 0.28, "states": [{"charge": 1, "net_spin_μB": 1, "structure_in_HSE06": "One O lies between the sites, with 1 O at 1.31 Å, 1 Al at 1.92 Å and 1 Hf at 2.29 Å. One Al lies 0.60 Å from a 7-fold site of Hf, with 5 O at 1.82 to 1.92 Å. One Lu lies on a 7-fold site of Hf, with 6 O at 2.12 to 2.26 Å. A 3-fold site of O is empty, 1.32 Å from the O, 2.56 Å from the Al and 2.22 Å from the Lu.", "relaxation_is_a_rough_one_from_an_extended_curve_in": "HSE06, DD-r²SCAN and r²SCAN", "relaxation_energy_eV": {"HSE06": 1.22, "DD-r²SCAN": 1.32, "HISS": 1.47, "r²SCAN": 0.82}, "phonon_energy_meV": {"HSE06": 35, "DD-r²SCAN": 36, "HISS": 37, "r²SCAN": 30}, "Huang_Rhys_factor": {"HSE06": 30.0, "DD-r²SCAN": 32.0, "HISS": 35.0, "r²SCAN": 21.0}}, {"charge": 0, "net_spin_μB": 0, "structure_in_HSE06": "One O lies between the sites, with 1 O at 1.45 Å, 1 Al at 1.84 Å and 1 Hf at 2.16 Å. One Al lies 0.49 Å from a 7-fold site of Hf, with 5 O at 1.84 to 1.88 Å. One Lu lies on a 7-fold site of Hf, with 6 O at 2.12 to 2.25 Å. A 3-fold site of O is empty, 1.21 Å from the O, 2.44 Å from the Al and 2.19 Å from the Lu.", "relaxation_energy_eV": {"HSE06": 1.46, "DD-r²SCAN": 1.52, "HISS": 1.61, "r²SCAN": 1.14}, "phonon_energy_meV": {"HSE06": 35, "DD-r²SCAN": 36, "HISS": 36, "r²SCAN": 35}, "Huang_Rhys_factor": {"HSE06": 37.0, "DD-r²SCAN": 38.0, "HISS": 40.0, "r²SCAN": 28.0}}], "electron_capture": {"reaction": "Al_Hf–Lu_Hf(+1) + e⁻ → Al_Hf–Lu_Hf(0)", "centre": "attractive", "energy_released_eV": {"HSE06": 4.76, "DD-r²SCAN": 5.23, "HISS": 5.2, "r²SCAN": 4.28}, "barrier_on_the_curves_eV": {"DD-r²SCAN": "over 2.5"}, "Marcus's_barrier_eV": {"HSE06": 2.19, "DD-r²SCAN": "over 2.5", "HISS": 2.18, "r²SCAN": "over 2.5"}, "emitted_light_eV": {"HSE06": 3.31, "DD-r²SCAN": 3.71, "HISS": 3.59, "r²SCAN": 3.14}, "its_width_at_0_K_eV": {"HSE06": 0.61, "DD-r²SCAN": 0.62, "HISS": 0.64, "r²SCAN": 0.58}, "doubts_on_the_cross_section": "In HSE06 the capture releases over three times its relaxation energy, where one vibration gives far too little, and other routes usually take over. The coupling along the line is very weak, as it is where symmetry forbids it, so other vibrations, or a band just past the edge, may carry the capture. An attractive centre often captures much faster through its hydrogen-like states.", "direct_multiphonon_cross_section_at_300_K_cm²": {"HSE06": "under 1e-24", "DD-r²SCAN": "under 1e-24", "HISS": "under 1e-24", "r²SCAN": "under 1e-24"}, "in_HSE06": {"coupling_eV_per_u½Å": 0.0015, "coupling_taken_at": "Al_Hf–Lu_Hf(+1)", "Sommerfeld_factor_at_300_K": 10.0}}, "hole_capture": {"reaction": "Al_Hf–Lu_Hf(0) + h⁺ → Al_Hf–Lu_Hf(+1)", "centre": "neutral", "energy_released_eV": {"HSE06": 0.96, "DD-r²SCAN": 1.35, "HISS": 1.38, "r²SCAN": 0.31}, "barrier_rests_on_an_extended_curve_in": "HSE06, DD-r²SCAN and r²SCAN", "barrier_on_the_curves_eV": {"HSE06": 0.02, "DD-r²SCAN": 0.0, "HISS": 0.0, "r²SCAN": 0.09}, "Marcus's_barrier_eV": {"HSE06": 0.03, "DD-r²SCAN": 0.0, "HISS": 0.0, "r²SCAN": 0.12}, "absorbed_light_that_frees_the_carrier_eV": {"HSE06": 2.41, "DD-r²SCAN": 2.87, "HISS": 2.99, "r²SCAN": 1.45}, "doubts_on_the_cross_section": "A value over 1.4e-14 cm² passes what s-wave scattering allows at 300 K, so it only shows that the capture is very fast.", "direct_multiphonon_cross_section_at_300_K_cm²": {"HSE06": 2.3e-14, "DD-r²SCAN": 4.3e-14, "HISS": 4.1e-14, "r²SCAN": 1.4e-15}, "its_range_among_the_hybrids_in_decades": 0.3, "in_HSE06": {"coupling_eV_per_u½Å": 0.039, "coupling_taken_at": "Al_Hf–Lu_Hf(+1)", "Sommerfeld_factor_at_300_K": 1.0, "coefficient_at_300_K_cm³_per_s": 1.5e-07, "cross_section_cm²": {"150 K": 3.4e-14, "450 K": 1.8e-14}, "its_activation_energy_near_300_K_eV": -0.02}}, "agreement_between_methods": {"the_level_lies": {"in the gap's lower half": "HSE06, DD-r²SCAN, HISS and r²SCAN"}, "the_lower_barrier_on_the_curves_is": {"the hole's": "HSE06, DD-r²SCAN, HISS and r²SCAN"}, "the_electron's_capture_is": {"inverted": "HSE06, DD-r²SCAN, HISS and r²SCAN"}, "the_hole's_capture_is": {"not inverted": "HSE06, HISS and r²SCAN", "inverted": "DD-r²SCAN"}, "range_of_λ_among_the_hybrids_as_percent_of_its_mean": 14}, "atoms_in_HSE06": {"orbital_that_takes_the_carrier": "By Löwdin's projections at x = 0.5 and one k-point, which can make like atoms differ, it has 44% on O1 (mostly p), 30% on O2 (mostly p) and 6% on O4 (mostly p), and 2% on the half of the atoms that is furthest from the defect.", "bonds_and_near_distances_that_change_most_Å_from_+1_to_0": ["Hf2–O2 2.313 → 2.165", "O1–O2 1.308 → 1.448", "Hf1–O1 2.292 → 2.160", "Hf2–O14 2.099 → 2.189", "Hf1–O2 2.132 → 2.049", "O1–Al1 1.919 → 1.838"], "columns": "atom | place at x = 0, in Å from the defect's middle | move to x = 1, in Å | moments at x = 0 and 1, in μB | Bader charges likewise", "nearest_atoms": ["O1 | -0.41 0.68 0.86 | 0.05 -0.10 -0.04 | 0.49 0.00 | -0.43 -0.79", "Al1 | -1.65 1.24 -0.48 | 0.11 -0.03 0.05 | 0.01 0.00 | 2.58 2.58", "O3 | -2.55 2.10 -1.81 | 0.04 -0.03 0.02 | 0.00 0.00 | -1.50 -1.49", "O4 | -0.25 2.37 -0.82 | 0.01 0.07 -0.02 | 0.05 0.00 | -1.47 -1.47", "O5 | -1.99 -0.32 -1.39 | 0.01 -0.02 0.01 | 0.00 0.00 | -1.52 -1.51", "O6 | -2.71 2.04 0.80 | -0.01 -0.03 -0.01 | 0.00 0.00 | -1.52 -1.51", "O7 | -0.28 -2.63 -0.73 | 0.00 -0.01 0.00 | 0.00 0.00 | -1.38 -1.38", "O8 | 2.72 -3.24 -1.75 | -0.01 0.01 0.01 | 0.00 0.00 | -1.40 -1.41", "O9 | 2.31 -3.21 0.95 | -0.01 0.01 0.01 | 0.00 0.00 | -1.41 -1.41", "O10 | 0.74 -0.85 -2.33 | 0.00 0.00 0.00 | 0.00 0.00 | -1.37 -1.37", "O11 | 3.21 -0.49 -1.56 | 0.00 0.00 0.00 | 0.00 0.00 | -1.41 -1.42", "O12 | 2.61 -0.61 1.11 | -0.02 0.03 0.00 | 0.00 0.00 | -1.41 -1.42", "Hf1 | 1.38 0.46 2.29 | -0.11 0.04 -0.05 | 0.00 0.00 | 2.71 2.73", "O13 | -2.51 -0.72 1.20 | -0.07 -0.05 0.02 | 0.03 0.00 | -1.36 -1.36", "Hf2 | -1.85 3.21 2.54 | 0.06 -0.07 -0.04 | 0.00 0.00 | 2.77 2.78", "O14 | -2.82 4.64 3.72 | 0.00 0.00 -0.01 | 0.00 0.00 | -1.40 -1.41"]}, "curves_in_HSE06": {"columns": "x | Q in u½Å | the cell's energy in eV above its own minimum, of Al_Hf–Lu_Hf(+1) | of Al_Hf–Lu_Hf(0). Brackets mark a point that the curve leaves out, as one charge's electrons are changing their state there or before it, and a dash one that wasn't obtained.", "points": ["-1.40 | -3.92 | 2.615 | 7.017", "-1.05 | -2.94 | 1.414 | 5.061", "-0.70 | -1.97 | 0.615 | 3.467", "-0.36 | -1.02 | 0.156 | 2.192", "0.00 | 0.00 | 0.000 | 1.171", "0.25 | 0.70 | 0.068 | 0.655", "0.50 | 1.41 | 0.261 | 0.289", "0.75 | 2.11 | 0.547 | 0.072", "1.00 | 2.81 | (0.862) | 0.000", "1.35 | 3.79 | (1.136) | 0.139", "1.72 | 4.85 | – | 0.598", "2.11 | 5.93 | – | 1.396", "2.52 | 7.08 | – | 2.586"]}, "host_crystal": {"primitive_cell_Å": ["5.1136 0.0000 -0.0068", "0.0000 5.1816 0.0000", "-0.8647 0.0000 5.2237"], "supercell_matrix": [[-1, 2, -1], [1, 2, 1], [2, -1, -1]], "nearest_image_Å": 12.4, "means_over_directions_in_r²SCAN": {"optical_permittivity": 4.55, "static_permittivity": 17.6, "mean_longitudinal_optical_phonon_meV": 83}, "masses_of_one_band_and_valley_in_HSE06": {"electron": {"density_of_states": 1.6, "harmonic_mean": 1.3}, "hole": {"density_of_states": 3.1, "harmonic_mean": 2.7}}}, "notes_on_the_results": {"notes_with_values_in_HSE06_unless_they_name_another_method": ["This Al_Hf–Lu_Hf(0) lies 0.39 eV above the lowest that was found at that charge, and so is metastable. The level between the two charges' lowest states is at 0.57 eV from the valence band's edge."]}, "run_times": ["HSE06 relaxation and search for lower electronic states in our DFT code, 3 runs (144 atoms): 32 to 36 s each on one H100.", "HSE06 in our DFT code: both charges' relaxations, the points of both curves, and the searches for lower electronic states (144 atoms): 207 s on one H100.", "HSE06 relaxation of the perfect supercell, and band edges in the primitive cell, in our DFT code (144 atoms): 19 s on one H200.", "HSE06 electron–phonon couplings with the band edges in our DFT code (144 atoms): 154 s on one H100.", "DD-r²SCAN in our DFT code: both charges' relaxations, the points of both curves, and the searches for lower electronic states (144 atoms): 274 s on one H100.", "DD-r²SCAN relaxation of the perfect supercell, and band edges in the primitive cell, in our DFT code (144 atoms): 17 s on one H200.", "HISS in our DFT code: both charges' relaxations, the points of both curves, and the searches for lower electronic states (144 atoms): 269 s on one H100.", "HISS relaxation of the perfect supercell, and band edges in the primitive cell, in our DFT code (144 atoms): 49 s on one H200.", "r²SCAN in our DFT code: both charges' relaxations, the points of both curves, and the searches for lower electronic states (144 atoms): 1,331 s on 32 vCPUs (AMD EPYC 9755).", "r²SCAN relaxation of the perfect supercell, and band edges in the primitive cell, in our DFT code (144 atoms): 20 s on 32 vCPUs (AMD EPYC)."]}